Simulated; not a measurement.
{"formula": "FeCo8", "space_group": "I4/mmm", "property": "magnetocrystalline anisotropy and orbital moments", "method": {"name": "r²SCAN with spin–orbit coupling, in the projected form, by second variation, summed by tetrahedra, without the spins' canting", "program": "dft", "known_error": "On 20 ferromagnetic metals in our tests, given their measured structures and orders, it had the measured easy direction for 16 and the anisotropy constant within a factor of two for 10, but another order can reverse its sign. r²SCAN has no unique form for spins that can tilt. On 60 random magnets with small cells, in the DFT code but with smearing, older PAW data and coarser k-meshes, the spin–orbit part in its multicollinear form, which we trust less, differed from the projected form's by a median of 21%, and had the other sign for 6."}, "notes": ["Spin–orbit coupling is added to the collinear state by second variation. In r²SCAN the spin moments within atomic spheres are Fe 2.97, Co1 1.97, Co2 1.94 μB. The magnetic atoms are taken to be those of Fe, Co1 and Co2.", "The anisotropy is for 0 K, and includes the dipolar energy. We haven't tested the orbital moments against measurements.", "An element's sites are numbered as they come in the structure.", "The remaining notes are on the crystal's structure and ground state.", "r²SCAN puts the magnetic metals Cr, Fe and Co too low in energy beside many of their compounds, so one that has been made can seem unstable, most of all where that element is among its competing phases.", "r²SCAN can give a metal moments that are too large, or that the real one lacks, and can choose the wrong order."], "caution": "Some of these results are doubtful; see the notes after them.", "structure": {"cell": {"a": 7.482, "c": 3.523}, "sites": [["Fe", "2a", 0, 0, 0], ["Co", "8h", 0.3308, 0.3308, 0], ["Co", "8i", 0.3369, 0, 0]], "relaxed_in": "r²SCAN", "starting_structure": "a calculated one from the Open Quantum Materials Database"}, "values": {"anisotropy_constant_MJ_per_m3": 0.051, "anisotropy_energy_meV_per_magnetic_atom": 0.0035, "easy_axis": "c", "direction_is_clear_of_the_k_point_error": false, "spin_magnetisation_T": 2.08, "orbital_moments_μB": {"spins along c": {"Fe": 0.06, "Co1": 0.081, "Co2": 0.074}, "spins along a": {"Fe": 0.058, "Co1": 0.078, "Co2": 0.076}}}, "ground_state": {"method": "r²SCAN", "program": "dft", "energy_above_hull_meV_per_atom": 44, "magnetic_order": "ferromagnetic"}, "notes_on_the_results": {"notes": ["The easy axis comes out as c. Spins at right angles to it, along a, cost 0.0035 meV per magnetic atom more, so K = 0.051 MJ/m³, to within about 0.035 from the k-points and how they are summed. K is too near its error, so which direction is easier isn't settled.", "In meV per magnetic atom, the energy along a less that along c is made of +0.0033 from spin–orbit coupling in second variation with smearing, +0.0000 from removing the smearing and +0.0002 from the dipolar fields between the atoms (without a sample's shape). Half the change in each element's spin–orbit energy is Fe +0.0048, Co −0.0016. That splits what two elements cause together equally between them, and would add up to the first part if second order were exact.", "Orbital moments are means over a site's atoms, projected on orthogonalised (Löwdin) atomic orbitals, in second variation, and positive where parallel to the atom's spin.", "The anisotropy field 2|K|/M would be 0.061 T and the hardness 0.12, but no field, magnetic hardness or energy product is given as a value, since K's sign isn't settled.", "The dipolar part is summed over the spin density of the run without spin–orbit coupling. It leaves out each atom's field on itself, taking an atom to be all the points that lie nearest to it.", "In its projected form, r²SCAN sees the spin density only along the direction that is being tested, so a tilt of the spins away from that direction has no exchange field. Symmetry lets the spins cant when they lie along some of these directions. The projected form leaves out the energy of that canting, which can exceed the whole anisotropy, and reverse its sign.", "The finest k-mesh has 3,000 points. The directions' energies are summed on it by tetrahedra, which have no smearing but converge more slowly with the k-mesh. The density, the spin and orbital moments and the elements' shares have a Gaussian smearing of 0.1 eV. The PAW data and the cutoff, of 561 eV, are the defaults of the DFT code."]}, "run_times": {"this_property": ["r²SCAN single point (9 atoms, 375 k-points, spin-polarised): 17 s on 4 vCPUs (Intel Xeon).", "NumPy and SciPy, dipolar sum over the spin density: 4 s on 4 vCPUs (Intel Xeon).", "r²SCAN single point with force-theorem magnetic anisotropy, continued from the converged state (9 atoms, 375 k-points, 3,000-point k-mesh for the non-self-consistent bands, spin-polarised): 2.7 min on 4 vCPUs (Intel Xeon).", "Together these used 12 vCPU-minutes."]}}